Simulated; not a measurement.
{"material": "amorphous SiO₂/largely crystalline HfO₂ with an oxide layer of Y", "family": "dipole layers between amorphous silica and largely crystalline hafnia", "design": {"dopant": "Y", "codopant": null, "share": 50}, "added_cations_1e14_per_cm2": {"Y": 7.26}, "method": "Learned potentials made this structure. NEP89 quenched the two films, and PET-MAD relaxed them, and then, with every mass set to 25 u, melted the middle of the stack at 5000 K, held it at 3200 K for 4.5 ps, cooled it to 1400 K in 9 ps and then to 100 K, and relaxed it. r²SCAN at 500 eV (PAW, Γ point, dipole correction) then relaxed it for up to 12 steps, towards 0.12 eV/Å. Atoms tagged 0 stayed where the potentials put them, and those tagged 2 moved as one body. The undoped stacks' and crystalline oxides' values were calculated beforehand in the DFT code, with the same PAW files. A threshold shift is the vacuum step of a blank, which is the same stack with a layer of HfO₂, less this stack's.", "check_against_measurements": "This method missed its check: for six elements, differences between mean shifts were 0.32 V off, where 0.25 was allowed and predicting no change gives 0.44. That supports a large change's direction, and not its size. The other quantities are unchecked. Measured with Y alone, in other stacks: −0.14 V for 0.1 nm of its oxide, and −0.22 V for 0.7 nm (Zheng et al., IEEE Transactions on Electron Devices, 2022).", "limits": "There is no silicon channel, gate metal or fixed charge, and the layer was put at the interface by hand. The potentials have no explicit long-range electrostatics. PET-MAD's energies favour large dipoles more than r²SCAN's do, so it probably exaggerates differences between layers. The slab's free faces can set its gap. The melt's height is fixed by an assumed volume for each oxide, which the added thickness mostly repeats.", "note": "This is one small glass. Its step scatters from glass to glass by 0.6 to 1.2 V, depending on the layer, so only the mean of many is a prediction. A state's shares are as the DFT code divides it among the atoms, and another division would give other shares.", "zero_of_the_shifts": "The blank only adds HfO₂ to HfO₂, which should shift nothing, yet its vacuum step lies 0.26 ± 0.05 V from that of the stack with no layer, for an unknown cause. So the zero of these shifts is unsure by about that much, and those from the blank were mostly more negative than the measured ones.", "threshold_shift_of_all_cells_V": {"mean": -0.468, "standard_error": 0.07, "cells": 128, "mean_from_the_stack_with_no_layer": -0.203}, "r2SCAN": {"vacuum_step_hafnia_less_silica_eV": -0.346, "slab_gap_eV": 3.999, "highest_filled_state_shares": {"O": 0.95, "Si": 0.0, "Hf": 0.05, "Y": 0.0}, "lowest_empty_state_shares": {"O": 0.63, "Si": 0.08, "Hf": 0.1, "Y": 0.19}, "threshold_shift_V": -1.653, "largest_force_left_eV_per_angstrom": 0.084, "dopants": {"Y": {"effective_coordination_number": 5.11, "oxygen_bond_angstrom": 2.255, "share_of_its_oxygens_on_Si": 0.53, "share_of_its_oxygens_on_Hf": 0.64}}, "Si_O_Si_bridges": 40, "oxygens_on_one_Si": 16, "O_O_bonds": 0}, "HSE06_on_that_structure": {"vacuum_step_hafnia_less_silica_eV": -0.397, "slab_gap_eV": 5.048}, "structure_from_the_learned_potentials": {"cell_angstrom": [10.5, 10.5, 29.0], "elements": "O O O O Si O O Si O O O Si O O Si O O Si O O O O O O O O O O Si O Si O Si O O Si O Si O O O O Si O Si O O Si O O Si Si Si O O Si O O O O O Si Si O Si Si O Si Si Si O O O O O O O O O O O Hf Hf O Hf Hf O O O O O O O O O O O O O Hf O Hf O Hf O O O Hf O O O O Hf O O O O O Hf O Hf O Hf Hf Hf Hf Hf Hf Hf Hf O O O Hf Hf O O Hf O O O Hf O Hf O O O Y Y O Y O O Y Y Y Y O O Y O O O O", "tags": "10111101010011110011001101001001100010001001010101010111000000010100100111211111222121211122212122222212121112221111221211211111212212222222111211111111111111111111", "positions_angstrom": [[1.063, 1.889, 9.928], [8.316, 8.392, 5.443], [7.503, 2.691, 14.059], [0.087, 2.2, 12.515], [1.34, 2.05, 11.525], [8.172, 6.65, 13.164], [6.318, 6.711, 5.264], [1.708, 6.863, 12.42], [1.421, 1.264, 5.518], [6.44, 2.132, 9.4], [6.534, 1.057, 5.943], [5.37, 5.598, 5.956], [6.315, 10.221, 10.441], [4.215, 5.247, 9.703], [7.856, 10.208, 10.983], [2.258, 3.369, 11.893], [9.181, 1.003, 5.584], [1.27, 0.757, 8.815], [1.634, 8.182, 13.408], [9.014, 3.482, 9.718], [0.269, 9.429, 5.719], [5.67, 9.144, 5.751], [10.32, 2.725, 15.058], [3.117, 7.544, 8.901], [2.613, 5.385, 7.559], [3.448, 9.09, 11.025], [7.86, 4.992, 8.12], [8.038, 2.604, 7.301], [3.605, 0.139, 11.528], [3.978, 0.631, 5.719], [2.709, 4.539, 6.175], [6.148, 5.048, 13.428], [2.344, 8.47, 9.97], [3.137, 3.019, 6.472], [5.168, 0.045, 8.016], [8.206, 8.943, 8.343], [1.437, 9.728, 9.451], [0.126, 0.5, 6.102], [1.202, 4.577, 5.582], [2.591, 0.856, 7.888], [2.149, 0.701, 11.932], [9.595, 8.329, 7.764], [6.825, 8.054, 6.025], [2.94, 1.917, 15.217], [2.78, 1.459, 6.387], [4.182, 1.069, 10.314], [8.992, 4.563, 5.781], [6.879, 6.445, 14.056], [10.44, 6.802, 5.79], [7.096, 3.509, 11.514], [10.389, 5.257, 6.263], [0.928, 8.72, 14.89], [3.793, 6.082, 8.4], [8.37, 9.708, 12.392], [9.257, 6.105, 10.094], [7.761, 2.64, 10.288], [3.939, 5.173, 5.287], [8.042, 10.459, 7.778], [7.034, 8.044, 7.654], [0.086, 0.824, 7.714], [4.993, 6.322, 7.356], [9.786, 8.22, 6.149], [7.77, 4.099, 6.771], [8.451, 9.014, 9.958], [9.235, 4.966, 8.99], [5.539, 0.762, 9.446], [6.305, 4.276, 6.112], [5.329, 0.082, 6.393], [6.55, 3.484, 13.061], [7.97, 1.132, 6.666], [10.423, 5.112, 7.898], [2.213, 9.533, 15.425], [7.082, 10.349, 19.058], [10.144, 3.441, 20.046], [5.907, 6.938, 23.682], [4.909, 10.049, 15.478], [4.64, 3.363, 20.054], [9.758, 8.904, 17.838], [1.661, 2.961, 18.093], [8.624, 4.221, 16.747], [8.669, 1.686, 21.919], [1.949, 8.683, 23.308], [4.536, 10.435, 22.209], [5.837, 7.696, 14.082], [9.783, 3.436, 22.209], [0.422, 5.23, 19.636], [5.947, 5.181, 21.726], [2.304, 5.662, 19.435], [8.111, 1.095, 15.985], [9.971, 6.895, 20.035], [8.348, 6.932, 23.734], [3.097, 10.434, 23.732], [3.42, 5.185, 21.92], [4.148, 1.575, 17.933], [0.656, 6.936, 23.68], [1.826, 4.421, 15.821], [5.907, 3.434, 23.684], [0.699, 8.682, 21.723], [3.097, 3.434, 23.736], [1.948, 5.184, 23.308], [8.348, 10.434, 23.732], [7.201, 8.683, 23.309], [4.72, 10.32, 20.102], [1.949, 1.682, 23.308], [7.17, 6.387, 15.67], [0.697, 5.185, 21.722], [9.876, 0.058, 20.045], [3.332, 3.113, 16.86], [5.298, 2.863, 15.806], [3.42, 1.686, 21.92], [8.671, 8.684, 21.919], [8.668, 5.185, 21.918], [2.269, 6.461, 16.839], [9.892, 1.666, 17.82], [0.189, 5.503, 17.643], [3.782, 7.238, 15.827], [8.348, 3.436, 23.736], [5.947, 1.676, 21.726], [4.655, 1.353, 14.566], [0.697, 1.675, 21.724], [6.01, 8.114, 16.344], [6.884, 2.357, 18.213], [7.2, 1.682, 23.31], [5.978, 8.647, 19.532], [5.546, 1.554, 19.433], [4.175, 5.231, 19.485], [0.576, 1.585, 19.497], [10.497, 3.466, 16.87], [4.534, 3.435, 22.212], [7.268, 2.842, 16.367], [3.097, 6.934, 23.734], [5.948, 8.682, 21.726], [3.953, 4.968, 17.52], [9.786, 10.435, 22.207], [7.2, 5.184, 23.31], [3.42, 8.684, 21.919], [0.657, 3.436, 23.678], [4.535, 6.936, 22.209], [5.907, 10.435, 23.682], [0.656, 10.434, 23.68], [1.841, 0.16, 18.99], [8.548, 10.471, 17.695], [4.786, 6.995, 20.092], [9.785, 6.935, 22.207], [6.992, 7.413, 18.215], [0.667, 7.32, 15.701], [1.356, 7.543, 10.938], [3.854, 8.566, 14.054], [9.357, 7.443, 11.681], [7.663, 9.097, 16.358], [3.18, 9.998, 17.389], [10.19, 9.647, 14.56], [3.164, 6.217, 12.594], [9.231, 0.977, 14.001], [1.017, 3.94, 13.769], [4.125, 4.5, 11.643], [8.914, 7.012, 17.071], [5.064, 2.793, 12.959], [4.423, 0.051, 12.906], [0.697, 8.792, 19.47], [4.902, 8.827, 17.877], [2.162, 8.012, 18.023], [8.41, 1.229, 10.794], [0.468, 5.903, 12.741]]}, "structure_after_r2SCAN": {"cell_angstrom": [10.5, 10.5, 29.0], "elements": "O O O O Si O O Si O O O Si O O Si O O Si O O O O O O O O O O Si O Si O Si O O Si O Si O O O O Si O Si O O Si O O Si Si Si O O Si O O O O O Si Si O Si Si O Si Si Si O O O O O O O O O O O Hf Hf O Hf Hf O O O O O O O O O O O O O Hf O Hf O Hf O O O Hf O O O O Hf O O O O O Hf O Hf O Hf Hf Hf Hf Hf Hf Hf Hf O O O Hf Hf O O Hf O O O Hf O Hf O O O Y Y O Y O O Y Y Y Y O O Y O O O O", "tags": "10111101010011110011001101001001100010001001010101010111000000010100100111211111222121211122212122222212121112221111221211211111212212222222111211111111111111111111", "positions_angstrom": [[1.107, 1.906, 9.909], [8.316, 8.392, 5.443], [7.646, 2.707, 13.972], [0.122, 2.184, 12.448], [1.402, 2.035, 11.505], [8.194, 6.471, 13.036], [6.318, 6.711, 5.264], [1.743, 6.829, 12.313], [1.421, 1.264, 5.518], [6.471, 2.107, 9.358], [6.534, 1.057, 5.943], [5.37, 5.598, 5.956], [6.334, 10.208, 10.431], [4.21, 5.259, 9.706], [7.873, 10.193, 10.968], [2.329, 3.337, 11.892], [9.181, 1.003, 5.584], [1.27, 0.757, 8.815], [1.64, 8.148, 13.282], [9.049, 3.468, 9.681], [0.269, 9.429, 5.719], [5.67, 9.144, 5.751], [10.4, 2.618, 14.986], [3.127, 7.562, 8.82], [2.613, 5.385, 7.559], [3.464, 9.068, 10.938], [7.86, 4.992, 8.12], [8.038, 2.604, 7.301], [3.628, 0.096, 11.49], [3.978, 0.631, 5.719], [2.709, 4.539, 6.175], [6.107, 4.952, 13.317], [2.347, 8.462, 9.902], [3.137, 3.019, 6.472], [5.168, 0.045, 8.016], [8.206, 8.943, 8.343], [1.418, 9.722, 9.425], [0.126, 0.5, 6.102], [1.202, 4.577, 5.582], [2.591, 0.856, 7.888], [2.178, 0.665, 11.898], [9.595, 8.329, 7.764], [6.825, 8.054, 6.025], [3.069, 1.719, 15.16], [2.78, 1.459, 6.387], [4.202, 1.063, 10.302], [8.992, 4.563, 5.781], [6.9, 6.312, 13.938], [10.44, 6.802, 5.79], [7.13, 3.484, 11.442], [10.389, 5.257, 6.263], [0.994, 8.609, 14.816], [3.793, 6.082, 8.4], [8.391, 9.691, 12.374], [9.256, 6.116, 10.072], [7.801, 2.61, 10.238], [3.939, 5.173, 5.287], [8.042, 10.459, 7.778], [7.034, 8.044, 7.654], [0.086, 0.824, 7.714], [4.993, 6.322, 7.356], [9.786, 8.22, 6.149], [7.77, 4.099, 6.771], [8.457, 9.0, 9.947], [9.235, 4.966, 8.99], [5.557, 0.754, 9.444], [6.305, 4.276, 6.112], [5.329, 0.082, 6.393], [6.608, 3.397, 12.993], [7.97, 1.132, 6.666], [10.423, 5.112, 7.898], [2.302, 9.388, 15.334], [7.191, 10.206, 18.872], [10.277, 3.28, 19.872], [6.056, 6.762, 23.523], [5.012, 9.871, 15.378], [4.765, 3.189, 19.906], [9.848, 8.716, 17.679], [1.794, 2.802, 17.988], [8.759, 4.135, 16.683], [8.818, 1.511, 21.76], [2.098, 8.508, 23.149], [4.685, 10.259, 22.05], [5.911, 7.592, 13.942], [9.932, 3.261, 22.05], [0.578, 5.066, 19.499], [6.096, 5.006, 21.567], [2.454, 5.518, 19.233], [8.152, 0.994, 15.855], [10.108, 6.717, 19.883], [8.498, 6.757, 23.575], [3.246, 10.258, 23.573], [3.569, 5.009, 21.761], [4.288, 1.407, 17.798], [0.805, 6.761, 23.521], [1.95, 4.267, 15.702], [6.056, 3.258, 23.524], [0.848, 8.507, 21.564], [3.246, 3.258, 23.577], [2.098, 5.008, 23.149], [8.497, 10.258, 23.573], [7.35, 8.508, 23.15], [4.858, 10.148, 19.943], [2.098, 1.506, 23.149], [7.218, 6.214, 15.535], [0.846, 5.009, 21.563], [9.989, -0.111, 19.888], [3.462, 2.955, 16.757], [5.424, 2.731, 15.702], [3.569, 1.51, 21.76], [8.82, 8.508, 21.76], [8.818, 5.01, 21.759], [2.376, 6.292, 16.742], [10.011, 1.491, 17.665], [0.346, 5.365, 17.506], [3.85, 7.069, 15.676], [8.497, 3.26, 23.576], [6.096, 1.5, 21.567], [4.779, 1.191, 14.51], [0.846, 1.5, 21.565], [6.114, 7.989, 16.2], [7.008, 2.268, 18.108], [7.349, 1.507, 23.151], [6.106, 8.482, 19.386], [5.685, 1.389, 19.295], [4.326, 5.06, 19.356], [0.689, 1.409, 19.36], [10.617, 3.317, 16.796], [4.683, 3.26, 22.053], [7.385, 2.765, 16.278], [3.246, 6.758, 23.574], [6.097, 8.506, 21.566], [4.112, 4.803, 17.393], [9.935, 10.26, 22.048], [7.349, 5.008, 23.151], [3.569, 8.509, 21.76], [0.806, 3.26, 23.519], [4.684, 6.76, 22.05], [6.056, 10.26, 23.522], [0.805, 10.259, 23.521], [1.95, -0.005, 18.854], [8.659, 10.302, 17.523], [4.931, 6.829, 19.935], [9.934, 6.759, 22.048], [7.124, 7.263, 18.069], [0.764, 7.17, 15.564], [1.382, 7.494, 10.832], [3.9, 8.417, 13.951], [9.389, 7.42, 11.681], [7.761, 8.962, 16.191], [3.307, 9.839, 17.28], [10.254, 9.556, 14.537], [3.216, 6.225, 12.508], [9.32, 0.898, 13.946], [1.004, 3.927, 13.704], [4.199, 4.471, 11.642], [9.005, 6.796, 16.966], [5.165, 2.638, 12.895], [4.464, -0.058, 12.843], [0.791, 8.623, 19.311], [5.01, 8.634, 17.747], [2.265, 7.867, 17.875], [8.448, 1.198, 10.744], [0.51, 5.863, 12.632]]}, "run_times": ["melt and quench of 2 cells with the learned potential PET-MAD, 64 runs (164 atoms): 2,638 to 8,267 s each on 4 vCPUs (AMD EPYC, Intel Xeon).", "r²SCAN relaxation, 128 runs (164 atoms): 107 to 719 s each on 16 vCPUs (AMD EPYC, Intel Xeon).", "HSE06 single point, 4 runs (164 atoms): 399 to 619 s each on 16 vCPUs (AMD EPYC, Intel Xeon)."]}